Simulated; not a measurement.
{"formula": "Zr5Ni2Sb", "space_group": "I4/mcm", "property": "orbital make-up of the electronic states", "method": {"name": "r²SCAN, with Löwdin's projections of the states", "program": "our DFT code", "known_error": "In our tests on 61 crystals, our DFT code and VASP agreed within 0.05 eV on a centre and 1 point on a share nine times in ten, but another choice of orbitals often changes a share by 10 to 60% of itself, and typically moves a centre by 0.1 eV, or by 0.3 for an early metal's d and 0.7 for a metal's p."}, "notes": ["Our DFT code projects the states on free atoms' orbitals, made orthogonal by Löwdin's method, and our own script averages over energy, so counts and shares are approximate.", "A shell's centre is the mean energy of the middle 80% of its filled states, over all its element's atoms, and its marks are the means around their 10% and 90% points. Its count includes its share of the bonds, so a formally empty shell has one too.", "Energies are from the Fermi level, and states are counted down to −12 eV, or −17 for Zr 4d, Sb 5s and Sb 5p. A shell may have gaps between its marks, so its centre is a mean and needn't be a level. Weight in a distant band can pull a mark far out, and the centre too.", "Densities of states are of both spins, and are converged to about 5%, except beside narrow peaks and in dips. Those at the Fermi level are averaged over about 0.1 eV, so beside a steep edge they take in its tail.", "The rest of the states lies in shells that aren't named, such as most elements' outer s, or in no orbital, as between the atoms. Most metals' empty p shells aren't projected on, so their neighbours' counts and shares take in part of that weight.", "These states are calculated without spin–orbit coupling, which would split Sb 5p.", "The remaining notes are on the crystal's structure and ground state.", "r²SCAN can give a metal moments that are too large, or that the real one lacks, and can choose the wrong order."], "values": {"filled_shells": {"Zr 4d": {"electrons_per_atom": 3.1, "centre_eV": -1.82, "lower_mark_eV": -4.1, "upper_mark_eV": -0.3}, "Ni 3d": {"electrons_per_atom": 8.7, "centre_eV": -2.45, "lower_mark_eV": -3.2, "upper_mark_eV": -1.4}, "Sb 5s": {"electrons_per_atom": 1.5, "centre_eV": -10.32, "lower_mark_eV": -10.5, "upper_mark_eV": -8.0}, "Sb 5p": {"electrons_per_atom": 3.7, "centre_eV": -3.65, "lower_mark_eV": -4.9, "upper_mark_eV": -1.6}}, "states_at_the_fermi_level_per_eV_per_atom": 0.87, "mean_states_per_eV_per_atom_in_ranges_from_the_fermi_level": {"−1.5 to 0 eV": 0.97, "−0.3 to 0 eV": 1.01, "0 to 0.3 eV": 1.09, "0 to 1.5 eV": 0.91}, "shares_at_the_fermi_level_percent": {"Zr 4d": 74, "Ni 3d": 11, "Sb 5p": 2, "the rest": 12}, "states_at_the_fermi_level_per_eV_per_atom_of_its_element": {"Zr 4d": 1.04, "Ni 3d": 0.4, "Sb 5s": 0.022, "Sb 5p": 0.12}}, "structure": {"cell": {"a": 7.139, "c": 12.532}, "sites": [["Zr", "4c", 0, 0, 0], ["Zr", "16l", 0.157, 0.657, 0.1363], ["Ni", "8h", 0.3749, 0.8749, 0], ["Sb", "4a", 0, 0, 0.25]], "relaxed_in": "r²SCAN", "starting_structure": "a calculated one from the Alexandria database"}, "ground_state": {"method": "r²SCAN", "program": "our DFT code", "energy_above_hull_meV_per_atom": 79, "magnetic_order": "antiferromagnetic"}, "notes_on_the_results": {"notes": ["Within 1.5 eV of the Fermi level the density of states, per eV and atom and averaged over about 0.1 eV, is highest (1.26) at +0.85 eV. It stays above half of that from −1.63 to +1.08 eV, which reaches beyond those 1.5 eV. Within 1.5 eV of the Fermi level it is lowest (0.22) at the upper end of that range."]}, "run_times": {"this_property": ["Our DFT code, r²SCAN single point with density of states (32 atoms, 75 k-points, 486-point k-mesh for the density of states, spin-polarised): 85 s on 16 vCPUs (AMD EPYC)."]}}